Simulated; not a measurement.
{"formula": "Ta2Nb10RuAu3", "space_group": "Pmmm", "property": "relaxed structure and formation energy", "method": {"name": "r²SCAN", "program": "our DFT code", "known_error": "On alloys and other crystals with few anions or none in our tests, it missed measured formation enthalpies by 0.05 eV per atom and volumes by 1.5% on average. Its competing phases and elements may have used any of our builds. Put on one zero, their energies agreed within 0.13 meV per atom in nine of ten, but about one magnetic run in fifty ended in another state."}, "notes": ["A learned potential took the relaxation's first steps, and DFT finished it. No distortion of lower symmetry was looked for, except any that an order of spins or orbitals brings, so the crystal may be unstable against one.", "The values with spin–orbit coupling rest on a further run, with no atom moved. All the others leave it out. In our tests on six compounds, our DFT code and VASP differed by 0.01 eV per atom on average in the coupling's effect on the formation energy.", "The hull is built from a list of measured and predicted phases of these elements, in the same method. Most of those were relaxed by a learned potential and then loosely by DFT, which in a few left the potential's cell as it was.", "In our tests the cohesive energies of 22 transition metals missed by 0.4 eV per atom on average, and a compound carries its elements' errors in proportion.", "The states at the Fermi level are averaged over about 0.1 eV.", "A label such as Nb1 counts that element's sites, in the structure's order.", "The formation energy is relative to bcc Ta, bcc Nb, hcp Ru and fcc Au.", "Our list of phases has no other structure of this formula, so none was compared."], "structure": {"cell": {"a": 5.181, "b": 5.191, "c": 10.444}, "sites": [["Ta", "2q", 0, 0, 0.1237], ["Nb", "2k", 0.255, 0.5, 0], ["Nb", "2l", 0.249, 0.5, 0.5], ["Nb", "2q", 0, 0, 0.3759], ["Nb", "4v", 0.5, 0.245, 0.2448], ["Ru", "1b", 0.5, 0, 0], ["Au", "1d", 0.5, 0, 0.5], ["Au", "2r", 0, 0.5, 0.2491]], "relaxed_in": "r²SCAN", "before_relaxation": {"source": "a calculated one, made by putting other elements into a structure from the Materials Project or the Crystallography Open Database and relaxing it with the learned potential PET-OMat", "space_group": "Pmmm", "cell": {"a": 5.217, "b": 5.227, "c": 10.476}, "sites": [["Ta", "2q", 0, 0, 0.1231], ["Nb", "2k", 0.254, 0.5, 0], ["Nb", "2l", 0.2494, 0.5, 0.5], ["Nb", "2q", 0, 0, 0.3756], ["Nb", "4v", 0.5, 0.2454, 0.2438], ["Ru", "1b", 0.5, 0, 0], ["Au", "1d", 0.5, 0, 0.5], ["Au", "2r", 0, 0.5, 0.2492]]}}, "values": {"formation_energy_eV_per_atom": -0.164, "energy_above_hull_meV_per_atom": 17, "cohesive_energy_eV_per_atom": 6.21, "band_gap_eV": 0.0, "states_at_fermi_level_per_eV_per_atom": 1.14, "unenhanced_sommerfeld_coefficient_mJ_per_K2_per_mol_of_atoms": 2.69, "density_g_per_cm3": 11.72, "volume_Å3_per_atom": 17.55, "magnetic_order": "none", "formation_energy_with_spin_orbit_eV_per_atom": -0.19, "band_gap_with_spin_orbit_eV": 0.0, "states_at_fermi_level_with_spin_orbit_per_eV_per_atom": 1.12, "dimensions_of_bonding": 3, "is_polar": false, "nearest_neighbours_Å": {"Nb–Nb": 2.54, "Ta–Ta": 2.58, "Nb–Ru": 2.86, "Nb–Au": 2.9, "Ta–Au": 2.91}, "neighbours": {"Ta": "1 Ta at 2.58 Å, 9 Nb (1 at 2.63, 4 at 3.15 and 4 at 3.19 Å), 2 Ru at 2.89 Å and 2 Au at 2.91 Å", "Nb1": "6 Nb (1 at 2.54, 1 at 2.64 and 4 at 3.15 Å), 2 Ru at 2.89 Å, 2 Au at 2.92 Å and 4 Ta at 3.19 Å", "Nb2": "10 Nb (2 at 2.58 to 2.60 and 8 at 3.17 to 3.25 Å) and 4 Au (2 at 2.90 and 2 at 2.92 Å)", "Nb3": "9 Nb (1 at 2.59, 4 at 3.17 and 4 at 3.19 Å), 1 Ta at 2.63 Å and 4 Au (2 at 2.90 and 2 at 2.91 Å)", "Nb4": "8 Nb (2 at 2.54 to 2.65 and 6 at 3.15 to 3.25 Å), 1 Ru at 2.86 Å, 3 Au (2 at 2.91 and 1 at 2.95 Å) and 2 Ta at 3.15 Å", "Ru": "8 Nb (4 at 2.86 and 4 at 2.89 Å) and 4 Ta at 2.89 Å [icosahedron]", "Au1": "12 Nb (8 at 2.90 and 4 at 2.95 Å) [icosahedron]", "Au2": "2 Ta at 2.91 Å and 10 Nb (6 at 2.91 and 4 at 2.92 Å) [icosahedron]"}, "lowest_mixture_of_other_formulas": [{"formula": "TaNb12Au3", "space_group": "Pmmm", "share_of_atoms": 0.529, "formation_energy_eV_per_atom": -0.121, "structure_is_by_analogy": true}, {"formula": "Nb3Au2", "space_group": "I4/mmm", "share_of_atoms": 0.221, "formation_energy_eV_per_atom": -0.193, "structure_is_from": "the Materials Project"}, {"formula": "Ta2NbRu", "space_group": "P4/mmm", "share_of_atoms": 0.184, "formation_energy_eV_per_atom": -0.313, "structure_is_from": "OQMD"}, {"formula": "Nb3Ru", "space_group": "P4/mmm", "share_of_atoms": 0.066, "formation_energy_eV_per_atom": -0.247, "structure_is_from": "OQMD"}], "energy_above_that_mixture_meV_per_atom": 17}, "notes_on_the_results": {"notes": ["No lower state came from starting with parallel or opposed spins."]}, "run_times": {"relaxation_and_ground_state": ["The learned potential PET-MAD, first guess at the structure, which DFT may not use (16 atoms): 12 s on 4 vCPUs (AMD EPYC).", "Our DFT code, r²SCAN single point, 4 runs (16 atoms): from 23 s (150 k-points, light settings) to 66 s (48 k-points, spin-polarised) on 4 vCPUs (Intel Xeon), summing to 2.3 min.", "Our DFT code, r²SCAN single point, 18 runs: from 12 s (16 atoms, 144 k-points, spin-polarised, light settings) to 1.8 min (32 atoms, 72 k-points, spin-polarised, light settings) on 16 vCPUs (Intel Xeon), summing to 9.6 min.", "Our DFT code, r²SCAN relaxation (16 atoms, 144 k-points, 4 steps): 21 s on 16 vCPUs (Intel Xeon).", "Our DFT code, r²SCAN single point with band energies (16 atoms, 180 k-points, bands at 170 k-points): 29 s on 16 vCPUs (Intel Xeon).", "Our DFT code, r²SCAN single point with density of states (16 atoms, 64 k-points, 512-point k-mesh for the density of states): 18 s on 16 vCPUs (Intel Xeon).", "Our DFT code, r²SCAN+SOC single point with density of states (16 atoms, 64 k-points, 512-point k-mesh for the density of states): 69 s on 16 vCPUs (Intel Xeon).", "Together these used 3.3 vCPU-hours."]}}